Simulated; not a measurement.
{"property": "core-level binding energies and their shifts (XPS)", "surface": "α-cristobalite SiO₂(101) with 4.9 single silanols per nm²", "species": "HNEtMe (ethylmethylamine), after a reaction on the surface. It has become C3H10N (with H from the slab, with no bond to the surface). Within the slab 1 O–H bond opened.", "structure_from": "r²SCAN+rVV10 in our DFT code relaxed it, after a search with a learned potential. That search was for the whole adsorbate and met this product on the way, so other products may lie lower, and the barrier to it wasn't calculated. In that functional it lies at -1.02 eV from the clean slab and the free adsorbate.", "series": ["Core levels of the products of the adsorption of the secondary amines on α-cristobalite SiO₂(101) with 4.9 single silanols per nm², changing the alkyl groups", "Core levels of the products of the adsorption of HNEtMe on hydroxylated crystalline oxides, changing the oxide", "Core levels of the products of the adsorption of HNEtMe on hydroxylated SiO₂, changing its form and face", "Core levels of the products of the adsorption of HNEtMe on the metals, nitrides and oxides that meet in selective deposition, changing the surface"], "slab": "The slab was cut from the bulk crystal, with two sheets of tetrahedra. Its lowest layers are held at the bulk's places, and their cut bonds are capped with H. Its top was annealed with the learned potential PET-MAD-S 1.6, and r²SCAN+rVV10 then chose among several forms. Here its cell has 64 O, 32 Si, 25 H, 3 C and N in all, on 1.63 nm², which makes 0.61 of the added species per nm².", "definition": "A binding energy is the energy that takes one electron out of that atom's core shell, with the other electrons relaxed and the nuclei held, as in the main line of an X-ray photoelectron spectrum (XPS). It counts from the clean face's vacuum level, with the substrate's own lines held where they are on the clean face, as spectra are aligned in practice. A measured spectrum counts from the sample's Fermi level, and so lies several eV lower, so it's the distances between the lines here, the substrate's included, that compare with one. A shift is this line less the other, so that a positive one is a higher binding energy. Its initial-state part is the change in the depth of the shell's Kohn–Sham level without a hole, and its final-state part is the rest, which is negative where the hole is better screened. Satellites, multiplets and vibrations are left out.", "method": "Plane-wave PAW DFT in VASP 6.6.1, in r²SCAN, HSE06 and PBEsol, all on that one structure, with a cutoff of 450 eV, real-space projectors, Gaussian smearing of 0.05 eV, the Γ point, and the Coulomb kernel cut off across the vacuum. The PAW files are O, Si_GW, H, C and N_GW. Each energy is the difference of two self-consistent total energies, with and without the hole (ΔSCF). The hole is spherical and has no spin, and the rest of the core is frozen. The runs have no spin. The electron leaves the slab. Our own classical correction turns the thin slab, with a hole in every cell, into a thick solid with one hole. It treats the hole as a charge in a layered dielectric (after Komsa and Pasquarello, Phys. Rev. Lett. 110, 095505, 2013), whose permittivity is the slab's own answer to a field in r²SCAN. With a hole the bands' fillings are held, with few or no empty bands, so VASP's warnings of too few bands and of their order are expected. The energy is minimised until a step gains under 3 meV, or for at most 16 steps (twice, if those still gain over 30), in PBEsol from the ground state's orbitals, and then in each other functional from the last one's. That aims at the state which grows out of the ground state, though where the hole pulls an empty level down, electrons can drift into it. Charges are Bader's, from critic2, and count the hole's own. They're only a rough guide to a shift, since a hole makes its atom's basin swell, and the border between two atoms of one element moves easily. So a species' gain of Bader electrons overstates what the hole draws from the slab, most of all where its atom is bonded to the surface. A bond here is a distance within about 0.4 Å of the sum of two covalent radii.", "scale": "The calculation gives only differences, so each functional is made to match one measured line of each element, which no shift depends on: N 1s at 405.52 eV in NH3 gas (as given by Jana and Herbert, 2023); C 1s at 290.84 eV in CH4 gas (as given by Wang and Chong, 2025); O 1s at 539.9 eV in H2O gas (as given by Ozaki et al., 2016); Si 2p3/2 at 107.1 eV in SiH4 gas (our estimate from the 107.3 eV that Ozaki et al., 2016 give for Si 2p, which we take for the doublet's centre).", "known_errors": "Our lab check was on OH, water and small molecules on oxides, half of them on TiO₂. r²SCAN missed 14 measured shifts between two lines of one element in one sample by 0.30 eV on average, or 11% of their mean size (HSE06 by 0.31 eV and PBEsol by 0.29 eV), and by 1.1 at most, and had the right sign in 14 of the 14 of 0.2 eV or more. It missed 4 distances between lines of unlike elements by 0.34 eV on average, or 0.16% (HSE06 by 0.26 eV and PBEsol by 0.53 eV), and by 0.5 at most. That met our own marks. It had no case like this one, with such a species on this sort of substrate, so these values' errors may be larger. On the molecules by which we chose the PAW files, r²SCAN's shifts differed on average from those of all-electron PySCF, whose whole core relaxes, by 0.04 eV for N (1%; 8 molecules; 0.02 eV in the final-state part alone), 0.05 eV for C (1%; 10 molecules; 0.03 eV in the final-state part alone), 0.03 eV for O (2%; 8 molecules; 0.05 eV in the final-state part alone) and 0.18 eV for Si (7%; 6 molecules; 0.11 eV in the final-state part alone). In tests on a few insulators and semiconductors, a line moved by 0.03 eV on average and 0.16 at most with the holes twice as far apart, at the same coverage (21 holes, in PBEsol); by 0.03 eV on average and 0.10 at most with a thicker slab (9 holes, in PBEsol); by 0.01 eV on average and 0.08 at most with a finer k-mesh (15 holes, in PBEsol); by 0.03 eV on average and 0.13 at most with a cutoff of 600 eV and exact projectors (9 holes, in r²SCAN). Between our thin slabs of one compound, the distance of the substrate's own lines from each other varies by up to about 0.4 eV (0.7 in SrTiO₃). No shift of a surface species from a free molecule was checked against measurements, and such a one also has the error of the face's vacuum level. The lines are for this coverage, and include the field of the species in the other cells. In three PBEsol tests outside metals, a quarter of the coverage moved a line by 0.14 to 0.37 eV, or 14 to 27% of the species' change to the vacuum level. A line also depends on its structure: bonds 0.02 Å shorter moved one molecule's Hf 4f by 0.22 eV.", "substrate": {"about": "Its own lines are of a hole on one atom near the clean slab's middle, which is only 4 Å under its outermost atoms, moved by their initial-state shifts to the mean of that element's atoms there.", "binding_energy_eV": {"Si 2p3/2": {"r²SCAN": 108.64, "HSE06": 108.69, "PBEsol": 108.4}, "O 1s": {"r²SCAN": 537.97, "HSE06": 537.95, "PBEsol": 537.94}}, "electronic_permittivity_in_the_slab's_middle_in_r²SCAN": 2.2, "change_of_the_vacuum_level_from_the_clean_face's_in_r²SCAN_eV": -0.74}, "lines": [{"line": "N 1s", "atom": "N1", "which_is": "N in C3H10N (which has no bond to the surface), bonded to 2 H and 2 C", "atoms_like_it_with_itself": 1, "bond_lengths_ang": {"H": [1.02, 1.12], "C": [1.47, 1.49]}, "hydrogen_bonds": ["donated to O, 1.43 Å from the H", "donated to O, 2.06 Å from the H"], "height_over_the_clean_face's_outermost_heavy_atom_ang": 1.3, "binding_energy_eV": {"r²SCAN": 406.84, "HSE06": 406.94, "PBEsol": 406.84}, "shifts": [{"from": "free HNEtMe's N bonded to H and 2 C", "eV": {"r²SCAN": 2.2, "HSE06": 2.29, "PBEsol": 2.1}, "initial-state_part_in_r²SCAN_eV": 3.13, "final-state_part_in_r²SCAN_eV": -0.93}], "in_r²SCAN": {"bader_charge_without_and_with_the_hole_e": [-1.19, -1.2], "species'_gain_of_bader_electrons_with_the_hole": 0.14, "correction_for_the_hole's_images_already_included_eV": 2.2}}, {"line": "C 1s", "atom": "C2", "which_is": "C in C3H10N (which has no bond to the surface), bonded to 2 H, N and C", "atoms_like_it_with_itself": 1, "bond_lengths_ang": {"H": [1.09, 1.09], "N": [1.49], "C": [1.51]}, "height_over_the_clean_face's_outermost_heavy_atom_ang": 1.2, "binding_energy_eV": {"r²SCAN": 292.11, "HSE06": 292.17, "PBEsol": 292.07}, "shifts": [{"from": "free HNEtMe's C bonded to 2 H, N and C", "eV": {"r²SCAN": 0.79, "HSE06": 0.82, "PBEsol": 0.71}, "initial-state_part_in_r²SCAN_eV": 1.55, "final-state_part_in_r²SCAN_eV": -0.76}], "in_r²SCAN": {"bader_charge_without_and_with_the_hole_e": [0.3, -0.77], "species'_gain_of_bader_electrons_with_the_hole": 0.08, "correction_for_the_hole's_images_already_included_eV": 2.21}}, {"line": "C 1s", "atom": "C3", "which_is": "C in C3H10N (which has no bond to the surface), bonded to 3 H and N", "atoms_like_it_with_itself": 1, "bond_lengths_ang": {"H": [1.09, 1.09, 1.09], "N": [1.47]}, "height_over_the_clean_face's_outermost_heavy_atom_ang": 2.6, "binding_energy_eV": {"r²SCAN": 292.45, "HSE06": 292.49, "PBEsol": 292.38}, "shifts": [{"from": "free HNEtMe's C bonded to 3 H and N", "eV": {"r²SCAN": 1.14, "HSE06": 1.17, "PBEsol": 1.06}, "initial-state_part_in_r²SCAN_eV": 1.75, "final-state_part_in_r²SCAN_eV": -0.61}], "in_r²SCAN": {"bader_charge_without_and_with_the_hole_e": [0.34, -0.78], "species'_gain_of_bader_electrons_with_the_hole": 0.08, "correction_for_the_hole's_images_already_included_eV": 2.32}}, {"line": "C 1s", "atom": "C4", "which_is": "C in C3H10N (which has no bond to the surface), bonded to 3 H and C", "atoms_like_it_with_itself": 1, "bond_lengths_ang": {"H": [1.09, 1.09, 1.09], "C": [1.51]}, "height_over_the_clean_face's_outermost_heavy_atom_ang": 1.9, "binding_energy_eV": {"r²SCAN": 291.01, "HSE06": 291.03, "PBEsol": 290.97}, "shifts": [{"from": "free HNEtMe's C bonded to 3 H and C", "eV": {"r²SCAN": 0.42, "HSE06": 0.43, "PBEsol": 0.35}, "initial-state_part_in_r²SCAN_eV": 1.09, "final-state_part_in_r²SCAN_eV": -0.67}], "in_r²SCAN": {"bader_charge_without_and_with_the_hole_e": [-0.01, -1.11], "species'_gain_of_bader_electrons_with_the_hole": 0.06, "correction_for_the_hole's_images_already_included_eV": 2.25}}, {"line": "O 1s", "atom": "O5", "which_is": "surface O bonded to Si", "atoms_like_it_with_itself": 1, "bond_lengths_ang": {"Si": [1.58]}, "hydrogen_bonds": ["accepted from O, 2.12 Å from the H", "accepted from O, 2.16 Å from the H", "accepted from N, 1.43 Å from the H"], "height_over_the_clean_face's_outermost_heavy_atom_ang": -0.1, "binding_energy_eV": {"r²SCAN": 535.81, "HSE06": 535.75, "PBEsol": 535.93}, "shifts": [{"from": "the substrate's own line", "eV": {"r²SCAN": -2.16, "HSE06": -2.21, "PBEsol": -2.01}, "initial-state_part_in_r²SCAN_eV": -1.64, "final-state_part_in_r²SCAN_eV": -0.52}], "in_r²SCAN": {"bader_charge_without_and_with_the_hole_e": [-1.53, -0.85], "correction_for_the_hole's_images_already_included_eV": 2.05}}], "agreement_of_the_functionals": {"shifts_whose_sign_they_agree_on": 5, "shifts_whose_sign_they_disagree_on": 0, "their_mean_span": "0.14 eV, or 10% of the shifts' mean size"}, "clean_face's_top_atoms'_binding_energies_in_r²SCAN_eV": ["O bonded to H and Si, 0.3 Å deep: 538.52", "O bonded to 2 Si, 1.3 Å deep: 538.13", "O bonded to 2 Si, 1.9 Å deep: 538.04", "O bonded to 2 Si, 2.9 Å deep: 537.98"], "structure": {"about": "In Å, with z along the outward normal. The atoms with lines are numbered, and the rest of the species and the slab's nearest atoms follow.", "cell_ang": [[12.857, 0.0, 0.0], [-2.052, 12.692, 0.0], [0.0, 0.0, 22.0]], "atoms": ["N1 0.00 0.00 0.00", "C2 1.10 1.00 -0.03", "C3 -0.46 -0.40 1.34", "C4 0.71 2.31 0.63", "O5 -1.99 0.89 -1.33", "H -0.87 0.41 -0.58", "H 1.50 3.05 0.43", "H 0.60 2.22 1.71", "H -0.22 2.69 0.20", "H 1.33 1.17 -1.08", "H 1.98 0.55 0.45", "H 0.33 -0.84 -0.49", "H -0.94 0.44 1.82", "H -1.17 -1.21 1.23", "H 0.39 -0.73 1.94", "Si -1.71 1.74 -2.63", "O 1.86 -2.00 -1.21", "H -2.03 -1.22 -1.58", "H -4.15 0.85 -1.32", "O 0.72 -0.49 -3.02", "O -1.43 0.76 -3.91", "O -3.01 2.67 -3.02", "H 1.80 -2.96 -1.18", "O -1.75 -2.15 -1.60", "O -0.44 2.78 -2.55", "Si 2.07 -1.33 -2.69", "O 3.31 -0.31 -2.61", "O 2.08 3.02 -3.22", "O -5.09 0.86 -1.57", "O 3.88 4.08 -1.56", "Si -0.44 -0.48 -4.17", "Si 0.59 3.60 -3.49"]}, "run_times": ["the ground state of a slab in VASP, in PBEsol and then r²SCAN and then HSE06, with its answer to a field (125 atoms): 1,580 s on 16 vCPUs (AMD EPYC).", "a core hole of a slab in VASP, in PBEsol and then r²SCAN and then HSE06, 5 runs (125 atoms): 596 to 923 s each on 16 vCPUs (AMD EPYC, Intel Xeon)."]}